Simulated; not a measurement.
{"formula": "MoCrAl", "space_group": "I4mm", "property": "magnetocrystalline anisotropy and orbital moments", "method": {"name": "r²SCAN with spin–orbit coupling, in the projected form, by second variation, summed by tetrahedra", "program": "dft", "known_error": "On 20 ferromagnetic metals in our tests, given their measured structures and orders, it had the measured easy direction for 16 and the anisotropy constant within a factor of two for 10, but another order can reverse its sign. r²SCAN has no unique form for spins that can tilt. On 60 random magnets with small cells, in the DFT code but with smearing, older PAW data and coarser k-meshes, the spin–orbit part in its multicollinear form, which we trust less, differed from the projected form's by a median of 21%, and had the other sign for 6. In the projected form, second variation came within 10% of self-consistent runs for 56 of the 58 of those that had both."}, "notes": ["The anisotropy is for 0 K, and includes the dipolar energy. We haven't tested the orbital moments against measurements.", "The remaining notes are on the crystal's structure and ground state.", "r²SCAN puts the magnetic metals Cr, Fe and Co too low in energy beside many of their compounds, so one that has been made can seem unstable, most of all where that element is among its competing phases.", "r²SCAN can give a metal moments that are too large, or that the real one lacks, and can choose the wrong order."], "structure": {"cell": {"a": 3.114, "c": 8.843}, "sites": [["Mo", "2a", 0, 0, 0], ["Cr", "2a", 0, 0, 0.3541], ["Al", "2a", 0, 0, 0.6799]], "relaxed_in": "r²SCAN", "starting_structure": "a calculated one from the Alexandria database"}, "values": {"anisotropy_constant_MJ_per_m3": 0.11, "anisotropy_energy_meV_per_magnetic_atom": 0.03, "easy_axis": "c", "direction_is_clear_of_the_k_point_error": true, "orbital_moments_μB": {"spins along c": {"Mo": 0.002, "Cr": -0.009}, "spins along a": {"Mo": 0.005, "Cr": -0.003}}}, "ground_state": {"method": "r²SCAN", "program": "dft", "energy_above_hull_meV_per_atom": 135, "magnetic_order": "antiferromagnetic"}, "notes_on_the_results": {"notes": ["In the calculated order, spins are parallel out to 4.40 Å, and opposed in all of the Cr–Cr pairs at 4.94 Å and in none at 6.23 Å. The real crystal's pattern can be another.", "Spin–orbit coupling is added to the collinear state by second variation. In r²SCAN the spin moments within atomic spheres are Mo ±0.81, Cr ±1.81, Al ±0.04 μB. The magnetic atoms are taken to be those of Cr.", "The easy axis is c. Spins at right angles to it, along a, cost 0.0295 meV per magnetic atom more, so K = 0.110 MJ/m³, to within about 0.035 from the k-points and how they are summed.", "In meV per magnetic atom, the energy along a less that along c is made of +0.051 from spin–orbit coupling in second variation with smearing, −0.002 from removing the smearing and −0.020 from the dipolar fields between the atoms (without a sample's shape). Half the change in each element's spin–orbit energy is Mo +0.035, Cr +0.014, Al −0.003. That splits what two elements cause together equally between them, and would add up to the first part if second order were exact.", "Orbital moments are means over a site's atoms, projected on orthogonalised (Löwdin) atomic orbitals, in second variation, and positive where parallel to the atom's spin.", "The dipolar part is summed over the spin density of the run without spin–orbit coupling. It leaves out each atom's field on itself, taking an atom to be all the points that lie nearest to it. With touching spheres as the atoms, it would be −0.019 meV per magnetic atom, in place of −0.020.", "In its projected form, r²SCAN sees the spin density only along the direction that is being tested, so a tilt of the spins away from that direction has no exchange field.", "The finest k-mesh has 3,456 points. The directions' energies are summed on it by tetrahedra, which have no smearing but converge more slowly with the k-mesh. The density, the spin and orbital moments and the elements' shares have a Gaussian smearing of 0.1 eV. The PAW data and the cutoff, of 528 eV, are the defaults of the DFT code."]}, "run_times": {"this_property": ["r²SCAN single point (6 atoms, 432 k-points, spin-polarised): 12 s on 4 vCPUs (Intel Xeon).", "NumPy and SciPy, dipolar sum over the spin density: 2 s on 4 vCPUs (Intel Xeon).", "r²SCAN single point with force-theorem magnetic anisotropy, continued from the converged state (6 atoms, 432 k-points, 3,456-point k-mesh for the non-self-consistent bands, spin-polarised): 2.1 min on 4 vCPUs (Intel Xeon).", "Together these used 9.4 vCPU-minutes."]}}